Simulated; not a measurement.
{"formula": "YPSe3S", "space_group": "P-1", "property": "point defect", "of": {"defect": "N on Se's site", "site": ["Se", "2i", 0.1225, 0.533, 0.7679]}, "method": {"name": "HSE06 supercell at one k-point, with the atoms held where r²SCAN+rVV10 left them after a search in PBEsol, and corrected for its size", "program": "VASP 6.6.1, with our DFT code for the band gap and the permittivities, and pydefect 0.10.1 for the correction", "known_error": "Only two deep acceptors' levels were checked, which were 0.06 and 0.13 eV deeper than measured; it binds localised holes less deeply than our study in r²SCAN, by up to 2 eV in the widest gaps."}, "notes": ["Only the nearest neighbours are listed, so longer bonds may be left out.", "The remaining notes are on the crystal's structure and ground state.", "The gap in r²SCAN+rVV10 is typically 20 to 30% too narrow, by our tests."], "caution": "Some of these results are doubtful; see the notes after them.", "structure": {"cell": {"a": 6.664, "b": 6.819, "c": 7.162, "alpha": 84.92, "beta": 88.39, "gamma": 80.21}, "sites": [["Y", "2i", 0.2122, 0.1963, 0.0662], ["P", "2i", 0.3076, 0.7704, 0.7986], ["Se", "2i", 0.0753, 0.0421, 0.7341], ["Se", "2i", 0.1225, 0.533, 0.7679], ["Se", "2i", 0.4276, 0.2614, 0.3846], ["S", "2i", 0.3949, 0.7772, 0.0727]], "relaxed_in": "r²SCAN+rVV10", "starting_structure": "a calculated one from the Open Quantum Materials Database"}, "values": {"host_band_gap_eV": 2.15, "stable_charges": [1, -1], "further_charges_may_be_stable": true, "transition_levels": [{"charges": "+1/-1", "above_valence_band_eV": 0.57, "below_conduction_band_eV": 1.58}]}, "ground_state": {"method": "r²SCAN+rVV10", "program": "our DFT code", "energy_above_hull_meV_per_atom": 15, "magnetic_order": "none"}, "notes_on_the_results": {"notes": ["Charges from +1 to −1 were calculated, in a supercell of 48 atoms whose images lie 11.0 Å apart. There, at one mean-value k-point, away from Γ, VASP relaxed eleven defect structures with PBEsol, and then, with r²SCAN+rVV10, the best at each charge that the defect held. A relaxation stops, often at its first step in the second functional, once it is predicted to gain under 4 meV more in the first or 8 meV in the second, and that gain is counted. One that runs out of steps may have up to 50 meV left. The size correction (after Kumagai and Oba) uses a static permittivity of 5.5 to 10.8 by axis. Of three sites it is on the one that is lowest at a charge of −1, by 0.24 and 0.76 eV in PBEsol. Its other charges were started only there, and on another site its levels may differ.", "VASP then ran HSE06 on four of the defect's structures and on the perfect cell, with the atoms held. Those are the states that were stable in r²SCAN or might become so, and the hybrid hasn't tested any other charge. The valence-band top is the perfect cell's highest level, moved by r²SCAN's step from its k-point to the true top, and the gap of 2.1 eV is HSE06's by our DFT code.", "As the Fermi level rises through the gap, the defect's charge goes from +1 to −1. (+1/−1) lies 0.57 eV above the valence-band top and 1.58 eV below the conduction-band bottom. It takes more than one electron at once, but there the charge 0 lies 0.03 eV higher, so near that a negative U isn't shown.", "Counting from the valence-band top, the study from r²SCAN+rVV10's energies, in the same gap, has (+1/0) unsettled at 0.19 eV; (0/−1) at 0.80 eV. That study's energy at a charge of 0 isn't plain r²SCAN's, whose self-interaction tends to spread a carrier. The trapped hole's energy is taken from its orbital, as calculated in the same structure without that carrier.", "At a charge of −1, it has 1 P at 1.59 Å and 2 Y at 2.26 to 2.32 Å, where Se had 1 P at 2.22 Å and 2 Y at 2.94 to 2.99 Å, and lies 1.1 Å off the site. At a charge of +1, it has 1 P at 1.57 Å and 2 Y at 2.26 to 2.32 Å, where Se had 1 P at 2.22 Å and 2 Y at 2.94 to 2.99 Å, and lies 1.3 Å off the site, and one Se atom has moved 1.5 Å off its site, and one S and one Se have formed a bond of 2.23 Å.", "With self-interaction taken out, the study in r²SCAN traps a hole 0.80 eV from the valence-band top, at a charge of 0. Methods can differ by half an eV or more on such a carrier, even on one structure.", "At a charge of +1 at least one starting structure didn't settle, or rearranged the whole cell, and is left out.", "The remaining notes are on the crystal's structure and ground state.", "Another structure of this formula, one from OQMD in space group P-1 too but with its atoms arranged differently, lies 13 meV per atom below the crystal."]}, "run_times": {"this_property": ["Our DFT code, r²SCAN single point (12 atoms, 36 k-points): 11 s on 4 vCPUs (AMD EPYC).", "Our DFT code, r²SCAN single point (12 atoms, 140 k-points): 12 s on 16 vCPUs (AMD EPYC).", "Our DFT code, r²SCAN single point with band energies, 2 runs (12 atoms, 36 k-points): 9 s (bands at 66 k-points) and 17 s (bands at 126 k-points) on 16 vCPUs (AMD EPYC).", "Our DFT code, r²SCAN single point with band energies, 3 runs (12 atoms): from 16 s (60 k-points, bands at 4 k-points) to 18 s (36 k-points, bands at 15 k-points) on 4 vCPUs (AMD EPYC), summing to 51 s.", "Our DFT code, HSE06 single point with band energies (12 atoms, 36 k-points, bands at 5 k-points): 3.5 min on 16 vCPUs (AMD EPYC).", "Our DFT code, r²SCAN DFPT Γ-point phonons, permittivity and Born charges with their ground state (12 atoms, 48 k-points, further k-points of its own for the field's response): 71 s on 16 vCPUs (Intel Xeon).", "pydefect, finite-size charge corrections, 15 runs: 2 to 4 s each on 4 vCPUs (AMD EPYC), summing to 43 s.", "Its runs, timed or not, include those on the perfect crystal, and the semilocal search for the defect's structures."]}}